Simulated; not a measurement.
{"formula": "NaBrO2", "space_group": "P2_1/c", "property": "relaxed structure and formation energy", "method": {"name": "r²SCAN", "program": "dft", "known_error": "On oxides and halides in our tests, it missed measured formation enthalpies by 0.07 eV per atom and volumes by 1% on average. Its competing phases and elements may have used any of our builds. Put on one zero, their energies agreed within 0.13 meV per atom in nine of ten, but about one magnetic run in fifty ended in another state."}, "notes": ["The hull is built from a list of measured and predicted phases of these elements, in the same method. Most of those were relaxed by a learned potential and then loosely by DFT, which in a few left the potential's cell as it was.", "A label such as O1 counts that element's sites, in the structure's order.", "The formation energy is relative to bcc Na, solid Br₂ and O₂ molecules.", "The gap in r²SCAN is typically 20 to 30% too narrow, by our tests."], "caution": "Some of these results are doubtful; see the notes after them.", "structure": {"cell": {"a": 4.334, "b": 11.197, "c": 6.324, "beta": 118.03}, "sites": [["Na", "4e", 0.1144, 0.1543, 0.1085], ["Br", "4e", 0.3721, 0.08, 0.701], ["O", "4e", 0.216, 0.5441, 0.7623], ["O", "4e", 0.4566, 0.1954, 0.9062]], "relaxed_in": "r²SCAN", "before_relaxation": {"source": "a calculated one from the Materials Project", "space_group": "P2_1/c", "cell": {"a": 4.332, "b": 10.903, "c": 7.064, "beta": 114.07}, "sites": [["Na", "4e", 0.0457, 0.165, 0.0544], ["Br", "4e", 0.343, 0.0619, 0.7143], ["O", "4e", 0.2372, 0.5251, 0.7396], ["O", "4e", 0.3735, 0.2018, 0.8478]]}}, "values": {"formation_energy_eV_per_atom": -0.587, "energy_above_hull_meV_per_atom": 331, "cohesive_energy_eV_per_atom": 2.61, "band_gap_eV": 2.46, "gap_is_direct": false, "least_direct_gap_eV": 2.5, "density_g_per_cm3": 3.31, "volume_Å3_per_atom": 16.93, "magnetic_order": "none", "dimensions_of_bonding": 3, "is_polar": false, "nearest_neighbours_Å": {"Br–O": 1.74, "Na–O": 2.38}, "neighbours": {"Na": "5 O at 2.38 to 2.56 Å", "Br": "2 O at 1.74 Å (103° apart)", "O1": "1 Br at 1.74 Å and 2 Na at 2.38 and 2.43 Å", "O2": "1 Br at 1.74 Å and 3 Na (1 at 2.41, 1 at 2.44 and 1 at 2.56 Å)"}, "shortest_distances_of_other_pairs_Å": {"Na–Na": 3.68}, "lowest_mixture_of_other_formulas": [{"formula": "O2", "space_group": "C2/m", "share_of_atoms": 0.5, "formation_energy_eV_per_atom": -0.028, "structure_is_from": "the Materials Project"}, {"formula": "NaBr", "space_group": "Fm-3m", "share_of_atoms": 0.5, "formation_energy_eV_per_atom": -1.807, "structure_is_from": "the Materials Project"}], "energy_above_that_mixture_meV_per_atom": 331}, "notes_on_the_results": {"notes": ["DFT reaches this structure both by itself and after a learned potential has taken the relaxation's first steps. No distortion of lower symmetry was looked for, except any that an order of spins or orbitals brings, so the crystal may be unstable against one.", "Through its 5 O, Na shares an edge with 1 Na, and corners with 6 Na (Na–O–Na 104 to 130°). That count leaves out Br.", "Learned potentials relaxed some other structures of this formula and put them higher, and DFT didn't calculate them, so one may still be lower.", "No moments survive from a start with parallel spins.", "The band gap is indirect, from a point near k = (0.12, 0, −0.01) to a point near k = (0.47, 0, −0.54). The least direct gap lies at a point near k = (0.51, 0, −0.39). Here k is in the reciprocal axes of the conventional cell."]}, "run_times": {"relaxation_and_ground_state": ["r²SCAN single point, 2 runs (16 atoms, 40 k-points, spin-polarised): 13 to 16 s each on 4 vCPUs (AMD EPYC).", "r²SCAN single point (16 atoms, 140 k-points): 7 s on 16 vCPUs (AMD EPYC).", "r²SCAN relaxation (16 atoms, 40 k-points, 8 steps): 14 s on 16 vCPUs (AMD EPYC).", "r²SCAN relaxation, 2 runs (16 atoms, 24 k-points): 8 s (2 steps) and 16 s (8 steps) on 4 vCPUs (AMD EPYC).", "r²SCAN single point with band energies (16 atoms, 30 k-points, bands at 110 k-points): 8 s on 16 vCPUs (AMD EPYC).", "r²SCAN single point with band energies, 2 runs (16 atoms, 30 k-points): 11 s (bands at 10 k-points) and 13 s (bands at 27 k-points) on 4 vCPUs (AMD EPYC).", "Together these used 13 vCPU-minutes."]}}